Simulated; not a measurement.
{"formula": "Sr2CoWO6", "space_group": "C2/m", "property": "orbital make-up of the electronic states", "method": {"name": "r²SCAN+U (U = 2.3 eV on Co and 3 eV on W), with Löwdin's projections of the states", "program": "our DFT code", "known_error": "In our tests on eleven compounds of Cr to Ni, VASP's U, which acts on other orbitals than our DFT code's, gave the d states 1 to 9 points more of the valence edge, in one made the lowest empty state another band's, and moved the d states' centre up by up to 0.4 eV and the anion's p down by up to 0.6 in the five where those were compared, while another choice of orbitals often changes a share by 10 to 60% of itself."}, "notes": ["Our DFT code projects the states on free atoms' orbitals, made orthogonal by Löwdin's method, and our own script averages over energy, so counts and shares are approximate.", "A shell's centre is the mean energy of the middle 80% of its filled states, over all its element's atoms, and its marks are the means around their 10% and 90% points. Its count includes its share of the bonds, so a formally empty shell has one too.", "What a shell has below the lowest energy that is counted, as in the 2s bands of N, O and F, is left out, so its count can be short.", "Energies are from the valence-band top, and states are counted down to −12 eV. A shell may have gaps between its marks, so its centre is a mean and needn't be a level. Weight in a distant band can pull a mark far out, and the centre too.", "The U lowers the filled states of the shell that it acts on and raises the empty ones, so these figures depend on its size.", "The shares of the highest filled and the lowest empty state are means over any states that are degenerate with them. Those within 0.3 eV can differ, since a flatter band nearby can outweigh that state.", "The rest of the states lies in shells that aren't named, such as most elements' outer s, or in no orbital, as between the atoms. Most metals' empty p shells aren't projected on, so their neighbours' counts and shares take in part of that weight.", "The empty d shell of Sr is projected on for the shares, and not for the counts.", "The d shell of Sr is wide enough to take in part of the neighbours' states, so its weight in the filled states can be too high.", "These states are calculated without spin–orbit coupling, which would split W 5d.", "The remaining notes are on the crystal's structure and ground state.", "A measured crystal that otherwise matches it is reported with a distortion to a lower symmetry, which the calculated one lacks.", "In our tests on oxides, the gap in r²SCAN with a U missed measured ones by 0.5 eV on average, and was about as often too wide as too narrow.", "r²SCAN+U can choose the wrong magnetic order, or give one to a crystal that really has none."], "caution": "The crystal's structure or ground state is in some doubt; see the notes after the results.", "structure": {"cell": {"a": 9.719, "b": 5.596, "c": 5.647, "beta": 125.54}, "sites": [["Sr", "4i", 0.2512, 0, 0.7467], ["Co", "2a", 0, 0, 0], ["W", "2d", 0, 0.5, 0.5], ["O", "4i", 0.2608, 0, 0.2042], ["O", "8j", 0.03, 0.2595, 0.2917]], "relaxed_in": "r²SCAN+U (U = 2.3 eV on Co and 3 eV on W)", "starting_structure": "a calculated one from the Materials Project"}, "values": {"filled_shells": {"Co 3d": {"electrons_per_atom": 7.2, "centre_eV": -2.55, "lower_mark_eV": -5.4, "upper_mark_eV": -0.2}, "W 5d": {"electrons_per_atom": 3.0, "centre_eV": -5.0, "lower_mark_eV": -6.0, "upper_mark_eV": -3.4}, "O 2p": {"electrons_per_atom": 5.1, "centre_eV": -3.01, "lower_mark_eV": -5.5, "upper_mark_eV": -1.1}}, "shares_within_0.3_eV_of_the_valence_band_top_percent": {"Co 3d": 67, "O 2p": 30, "Sr 4d": 1, "W 5d": 1, "the rest": 1}, "shares_within_0.3_eV_of_the_conduction_band_bottom_percent": {"W 5d": 42, "Co 3d": 34, "O 2p": 15, "Sr 4d": 5, "the rest": 4}, "shares_of_the_highest_filled_state_percent": {"Co 3d": 66, "O 2p": 32, "Sr 4d": 1, "the rest": 1}, "shares_of_the_lowest_empty_state_percent": {"W 5d": 38, "Co 3d": 38, "O 2p": 15, "Sr 4d": 5, "the rest": 4}}, "ground_state": {"method": "r²SCAN+U", "program": "our DFT code", "energy_above_hull_meV_per_atom": 0, "magnetic_order": "antiferromagnetic"}, "notes_on_the_results": {"notes": ["The remaining notes are on the crystal's structure and ground state.", "The electrons with a U may settle in several states, and this is the lowest that a search found in this cell."]}, "run_times": {"this_property": ["Our DFT code, r²SCAN+U single point with density of states, 2 runs (20 atoms, 108 k-points, 864-point k-mesh for the density of states, spin-polarised): 80 to 97 s each on 16 vCPUs (AMD EPYC).", "Of these, the runs added for the analysis of the shells (methods run: r²SCAN+U) used 21 vCPU-minutes.", "Of these, the runs added for the analysis of the band edges (methods run: r²SCAN+U) used 26 vCPU-minutes.", "A calculation may also rest on runs that weren't added for it."]}}